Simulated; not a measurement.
{"subject": "Diffusion of C as an interstitial along the coincidence interface of Si-terminated CoSi2(111) with N-terminated wurtzite AlN(000-1)", "series": ["Interstitials diffusing along the coincidence interface of Si-terminated CoSi2(111) with N-terminated wurtzite AlN(000-1), in which the moving element changes", "Diffusion of C as an interstitial along interfaces of CoSi2 (fluorite), in which the liner or cap changes"], "method": "Plane-wave PAW r²SCAN, at a cutoff of 510 eV, with no spin–orbit coupling, zero-point energy, tunnelling or entropy. The periodic cell has 212 sites and one defect, 11.3 Å from its images. Its size is fixed, as are the atoms at its second interface, 12.4 Å away through the CoSi2 and 10.2 Å on the other side. The perfect crystal's cell has 96 sites, and meshes that are about as dense. A learned potential proposed the defect's forms and the hops between them, some of several atoms at once, from 4.5 Å into the CoSi2, where heights are negative, to 1.0 Å beyond the interface. The guest wasn't tried on the sites of the AlN or inside that, where it may lie lower. An optimiser of ours then relaxed on r²SCAN's forces the forms that might be lowest, and the forms and saddles of the lowest routes, aiming at 0.03 eV/Å, on 4 k-points and with a Gaussian smearing of 0.25 eV. Those runs had no spin. For some lesser hop it found only a path that stays under the route's top, and no saddle. Hops in which atoms pass from site to site in a ring round the cell, or that take an antisite about half its width from the rest of the defect, were left out. Each relaxed hop was traced from end to end, in steps that move no atom by more than about 1 Å, so a short one may have no points but its ends and its top. No frequencies were calculated. Each energy is a single point on 25 k-points, with a search for lower electronic states, extrapolated from a smearing of 0.15 eV. There the program solves a few k-points and interpolates to the rest, and the search's trials take a coarser mesh. The other methods are such single points on r²SCAN's deciding structures, on 25 k-points, scaled to their own volume of CoSi2: PBEsol (480 eV, lengths × 0.9993) and RPBE (480 eV, lengths × 1.0144). Lengths, charges and moments are r²SCAN's. A route is a chain of hops that carries C on without end, at least partly along the named direction, and its migration barrier is its highest point over that defect's lowest form. Each migration barrier counts from the lowest state in its own cell, so where the interface binds the mover it can have a higher one than the crystal and still carry more.", "known_errors": "In random cases without a gap, a second search, twice as hard and on another potential, changed the easiest direction's value by 0.03 eV on average (2% of the mean value), and by over 0.1 eV in 4 of 32, and the other direction's by 0.02 eV on average (1% of the mean value), and by over 0.1 eV in 3 of 32. In tests, mostly of metals' grain boundaries, a new search in a cell of about twice the area changed the easiest direction's value by 0.15 eV on average (8% of the mean value), and by over 0.1 eV in 7 of 12, and the other direction's by 0.13 eV on average (6% of the mean value), and by over 0.1 eV in 3 of 11. One ordered boundary or interface at 0 K isn't a real one, which is more disordered and has many routes. ", "lab_check": "This sort missed its lab check, of activation energies along wires' interfaces. Differences between liners or caps were off by 0.39 eV, or 128% of their measured size. Real liners and caps are often amorphous, and ours are crystals.", "clean_interface": {"method": "r²SCAN", "surface_cells_of_wire_and_partner": [9, 13], "angle_between_their_shortest_lattice_vectors_deg": 13.9, "wire_strain_percent": 0, "partner_principal_strains_percent": [0.7, 0.7], "wire_thickness_A": 12.4, "partner_thickness_A": 10.2, "wire_atoms_in_a_full_layer": 27, "wire_atoms_added_at_the_interface": 0, "wires_outer_layers": [{"atoms": 27, "spacing_from_the_partners_first_layer_A": 2.49}], "pairs_across_the_interface": {"Co-Al": {"shortest_A": 2.85, "within_2.96_A": {"pairs_per_nm2": 0.9, "mean_A": 2.85}}, "Co-N": {"shortest_A": 2.1, "within_2.36_A": {"pairs_per_nm2": 2.7, "mean_A": 2.16}}, "Si-Al": {"shortest_A": 2.71, "within_2.78_A": {"pairs_per_nm2": 5.4, "mean_A": 2.74}}, "Si-N": {"shortest_A": 1.81, "within_2.18_A": {"pairs_per_nm2": 9.1, "mean_A": 1.85}}}, "a_layer_of_the_wire": "It has 3 planes, over which its values are means. The outermost plane is 1.77 Å from the partner's first layer.", "work_of_separation_J_m2": 3.28, "work_of_adhesion_against_a_perfect_face_J_m2": 3.28, "work_of_parting_one_layer_within_the_wire_J_m2": 2.78, "found_by": "learned potentials' searches over translations and the number of the wire's formula units, with the lowest forms relaxed in r²SCAN. The orientation and termination were chosen, and the interface was kept sharp."}, "doubts": ["Some of these results are doubtful; see the notes after them."], "in_the_perfect_crystal": [{"defect": "C as an interstitial", "searched": {"PET-MAD": {"starts": 29, "forms": 5, "paths": 124}, "r²SCAN": {"forms": 5, "paths": 1, "further_tops_looked_at": 5}}, "forms": [{"form": "A", "C": {"neighbours_A": {"Si": [2.11, 2.12, 2.13, 2.13, 2.23, 2.57, 2.57, 2.63]}, "next_atom_beyond_those_A": 3.49, "Voronoi_volume_A3": 10.4, "Bader_charge_e": -2.27}, "antisites": ["C on Co"], "atoms_between_sites": ["Co"], "host_atoms_well_off_their_sites": 1, "over_the_lowest_form_eV": {"r²SCAN": 0.0}}, {"form": "B", "C": {"neighbours_A": {"Si": [1.74, 1.74], "Co": [1.81, 1.82]}, "next_atom_beyond_those_A": 3.02, "Voronoi_volume_A3": 10.2, "Bader_charge_e": -2.05}, "over_the_lowest_form_eV": {"r²SCAN": 0.9}}, {"form": "C", "C": {"neighbours_A": {"Si": [1.75, 2.14, 2.31, 2.33], "Co": [2.04, 2.04, 2.1]}, "next_atom_beyond_those_A": 2.87, "Voronoi_volume_A3": 9.1, "Bader_charge_e": -1.87}, "over_the_lowest_form_eV": {"r²SCAN": 1.46}}], "main_hops": [{"hop": 1, "between_forms": ["B", "C"], "atoms_that_move_A": [["C", 1.1]], "C_at_the_top": {"neighbours_A": {"Si": [1.73, 1.97, 2.09], "Co": [1.87, 2.25]}, "next_atom_beyond_those_A": 2.53, "Voronoi_volume_A3": 10.1, "Bader_charge_e": -2.06}, "top_over_its_two_ends_eV": {"r²SCAN": [0.62, 0.06]}, "top_over_the_lowest_form_eV": {"r²SCAN": 1.52}}], "lowest_route_in_any_direction": {"hops_in_a_repeat": 4, "repeat_A": 3.76, "highest_hop": 1, "migration_barrier_eV": {"r²SCAN": 1.52, "PBEsol": 1.54, "RPBE": 1.18}}}], "at_the_interface": [{"defect": "C as an interstitial", "searched": {"PET-MAD": {"starts": 224, "forms": 154, "paths": 569}, "r²SCAN": {"forms": 38, "paths": 22, "further_tops_looked_at": 30}}, "forms": [{"form": "A", "C": {"height_A": -1.41, "neighbours_A": {"Si": [1.86, 1.9, 1.95, 1.98], "Co": [2.11]}, "next_atom_beyond_those_A": 2.89, "Voronoi_volume_A3": 9.6, "Bader_charge_e": -2.72}, "atoms_between_sites": ["C", "Co", "Si"], "host_atoms_well_off_their_sites": 2, "over_the_lowest_form_eV": {"r²SCAN": 0.0}}, {"form": "B", "C": {"height_A": -1.25, "neighbours_A": {"Si": [1.83, 1.9], "Co": [1.97, 2.14]}, "next_atom_beyond_those_A": 2.58, "Voronoi_volume_A3": 10.2, "Bader_charge_e": -2.02, "moment_muB": -0.01}, "atoms_between_sites": ["C", "Si"], "host_atoms_well_off_their_sites": 1, "over_the_lowest_form_eV": {"r²SCAN": 0.54}}, {"form": "C", "C": {"height_A": -1.48, "neighbours_A": {"Si": [1.77, 1.82, 1.83], "Co": [2.0]}, "next_atom_beyond_those_A": 2.71, "Voronoi_volume_A3": 10.4, "Bader_charge_e": -2.52}, "over_the_lowest_form_eV": {"r²SCAN": 0.77}}, {"form": "D", "C": {"height_A": -1.56, "neighbours_A": {"Si": [1.78, 1.83, 1.85], "Co": [2.0]}, "next_atom_beyond_those_A": 2.39, "Voronoi_volume_A3": 9.9, "Bader_charge_e": -2.56}, "atoms_between_sites": ["C", "Co", "Co"], "host_atoms_well_off_their_sites": 1, "over_the_lowest_form_eV": {"r²SCAN": 0.81}}, {"form": "E", "C": {"height_A": -1.54, "neighbours_A": {"Si": [1.81, 1.86, 1.89], "Co": [1.97]}, "next_atom_beyond_those_A": 2.62, "Voronoi_volume_A3": 10.5, "Bader_charge_e": -2.47, "moment_muB": -0.01}, "atoms_between_sites": ["C", "Co", "Co"], "host_atoms_well_off_their_sites": 1, "over_the_lowest_form_eV": {"r²SCAN": 0.83}}, {"form": "F", "C": {"height_A": -1.4, "neighbours_A": {"Si": [1.88, 1.89, 1.92, 2.42], "Co": [2.04]}, "next_atom_beyond_those_A": 2.93, "Voronoi_volume_A3": 10.3, "Bader_charge_e": -2.44}, "atoms_between_sites": ["C", "Co"], "host_atoms_well_off_their_sites": 1, "over_the_lowest_form_eV": {"r²SCAN": 0.91}}, {"form": "G", "C": {"height_A": -0.49, "neighbours_A": {"N": [1.51]}, "next_atom_beyond_those_A": 1.89, "Voronoi_volume_A3": 9.1, "Bader_charge_e": -1.21, "moment_muB": 0.02}, "atoms_between_sites": ["C", "Co"], "host_atoms_well_off_their_sites": 1, "over_the_lowest_form_eV": {"r²SCAN": 1.26}}, {"form": "H", "C": {"height_A": -1.38, "neighbours_A": {"Si": [1.88, 1.91, 1.94, 2.06], "Co": [2.09]}, "next_atom_beyond_those_A": 2.84, "Voronoi_volume_A3": 10.0, "Bader_charge_e": -2.58}, "atoms_between_sites": ["C", "Co", "Co", "Co", "Si", "Si"], "host_atoms_well_off_their_sites": 4, "over_the_lowest_form_eV": {"r²SCAN": 1.32}}, {"form": "I", "C": {"height_A": -2.82, "neighbours_A": {"Si": [1.81, 1.89, 1.92], "Co": [1.93, 2.14]}, "next_atom_beyond_those_A": 2.71, "Voronoi_volume_A3": 9.7, "Bader_charge_e": -2.36, "moment_muB": -0.02}, "over_the_lowest_form_eV": {"r²SCAN": 1.36}}, {"form": "J", "C": {"height_A": -1.47, "neighbours_A": {"Si": [1.81, 1.85, 1.96], "Co": [1.95, 2.05]}, "next_atom_beyond_those_A": 2.78, "Voronoi_volume_A3": 9.3, "Bader_charge_e": -2.44}, "atoms_between_sites": ["C", "Co", "Co", "Si"], "host_atoms_well_off_their_sites": 3, "over_the_lowest_form_eV": {"r²SCAN": 1.53}}, {"form": "K", "C": {"height_A": -1.39, "neighbours_A": {"Si": [1.77, 1.85], "Co": [1.79, 1.91]}, "next_atom_beyond_those_A": 2.43, "Voronoi_volume_A3": 9.7, "Bader_charge_e": -2.07, "moment_muB": -0.01}, "over_the_lowest_form_eV": {"r²SCAN": 1.64}}, {"form": "L", "C": {"height_A": -2.11, "neighbours_A": {"Si": [1.92, 1.92, 2.01, 2.07], "Co": [1.94]}, "next_atom_beyond_those_A": 2.79, "Voronoi_volume_A3": 10.5, "Bader_charge_e": -2.5, "moment_muB": 0.0}, "atoms_between_sites": ["C", "Co", "Si"], "host_atoms_well_off_their_sites": 2, "over_the_lowest_form_eV": {"r²SCAN": 2.45}}], "main_hops": [{"hop": 1, "between_forms": ["F", "G"], "atoms_that_move_A": [["C", 1.44]], "C_at_the_top": {"height_A": -0.96, "neighbours_A": {"Co": [1.76], "Si": [1.84, 1.94]}, "next_atom_beyond_those_A": 2.31, "Voronoi_volume_A3": 10.5, "Bader_charge_e": -1.66, "moment_muB": 0.02}, "top_over_its_two_ends_eV": {"r²SCAN": [1.18, 0.83]}, "top_over_the_lowest_form_eV": {"r²SCAN": 2.09}}, {"hop": 2, "between_forms": ["G", "B"], "atoms_that_move_A": [["C", 1.9], ["Co", 1.17], ["Si", 0.84]], "C_at_the_top": {"height_A": -0.77, "neighbours_A": {"Si": [1.84, 1.89], "Co": [1.86, 1.93], "N": [2.01]}, "next_atom_beyond_those_A": 2.66, "Voronoi_volume_A3": 8.8, "Bader_charge_e": -1.74}, "top_over_its_two_ends_eV": {"r²SCAN": [0.87, 1.59]}, "top_over_the_lowest_form_eV": {"r²SCAN": 2.14}}, {"hop": 3, "between_forms": ["J", "D"], "atoms_that_move_A": [["C", 1.59], ["Si", 0.85]], "C_at_the_top": {"height_A": -1.75, "neighbours_A": {"Si": [1.81, 2.0, 2.02], "Co": [1.85]}, "next_atom_beyond_those_A": 2.26, "Voronoi_volume_A3": 9.2, "Bader_charge_e": -2.19, "moment_muB": -0.0}, "top_over_its_two_ends_eV": {"r²SCAN": [0.72, 1.45]}, "top_over_the_lowest_form_eV": {"r²SCAN": 2.26}}, {"hop": 4, "between_forms": ["H", "K"], "atoms_that_move_A": [["Co", 1.16], ["Si", 1.02], ["C", 0.94], ["Si", 0.93], ["Co", 0.84]], "C_at_the_top": {"height_A": -1.45, "neighbours_A": {"Si": [1.78, 1.9, 2.2], "Co": [1.85, 1.95]}, "next_atom_beyond_those_A": 2.8, "Voronoi_volume_A3": 9.7, "Bader_charge_e": -2.16}, "top_over_its_two_ends_eV": {"r²SCAN": [0.95, 0.63]}, "top_over_the_lowest_form_eV": {"r²SCAN": 2.27}}, {"hop": 5, "between_forms": ["I", "E"], "atoms_that_move_A": [["C", 1.67], ["Co", 1.14]], "C_at_the_top": {"height_A": -1.98, "neighbours_A": {"Co": [1.83], "Si": [1.86, 1.87]}, "next_atom_beyond_those_A": 2.18, "Voronoi_volume_A3": 10.4, "Bader_charge_e": -2.1, "moment_muB": -0.01}, "top_over_its_two_ends_eV": {"r²SCAN": [0.91, 1.44]}, "top_over_the_lowest_form_eV": {"r²SCAN": 2.27}}, {"hop": 6, "between_forms": ["H", "L"], "atoms_that_move_A": [["Si", 1.55], ["C", 1.31], ["Si", 0.85]], "C_at_the_top": {"height_A": -1.91, "neighbours_A": {"Si": [1.9, 1.94, 2.03], "Co": [1.94]}, "next_atom_beyond_those_A": 2.49, "Voronoi_volume_A3": 10.7, "Bader_charge_e": -2.21, "moment_muB": 0.0}, "top_over_its_two_ends_eV": {"r²SCAN": [1.2, 0.07]}, "top_over_the_lowest_form_eV": {"r²SCAN": 2.52}}, {"hop": 7, "between_forms": ["C", "L"], "atoms_that_move_A": [["Co", 1.94], ["C", 1.09], ["Si", 0.83]], "C_at_the_top": {"height_A": -2.12, "neighbours_A": {"Co": [1.85], "Si": [1.88, 1.94, 2.05, 2.07]}, "next_atom_beyond_those_A": 2.54, "Voronoi_volume_A3": 9.5, "Bader_charge_e": -2.48, "moment_muB": 0.01}, "top_over_its_two_ends_eV": {"r²SCAN": [1.87, 0.19]}, "top_over_the_lowest_form_eV": {"r²SCAN": 2.63}}], "lowest_route_along_[-101]": {"hops_in_a_repeat": 14, "repeat_A": {"[-101]": 11.28, "[1-21]": 0.0}, "highest_hop": 5, "migration_barrier_eV": {"r²SCAN": 2.27, "PBEsol": 2.15, "RPBE": 2.14}}, "lowest_route_along_[1-21]": {"hops_in_a_repeat": 11, "repeat_A": {"[-101]": 5.64, "[1-21]": 9.76}, "highest_hop": 7, "migration_barrier_eV": {"r²SCAN": 2.63, "PBEsol": 2.23, "RPBE": 2.48}}}], "result": {"in the perfect crystal": {"migration_barrier_eV": {"r²SCAN": 1.52, "PBEsol": 1.54, "RPBE": 1.18}}, "along [-101]": {"migration_barrier_eV": {"r²SCAN": 2.27, "PBEsol": 2.15, "RPBE": 2.14}}, "along [1-21]": {"migration_barrier_eV": {"r²SCAN": 2.63, "PBEsol": 2.23, "RPBE": 2.48}}, "segregation_energy_eV_negative_if_bound": {"r²SCAN": -1.97, "PBEsol": -1.6, "RPBE": -1.98}, "easiest_top_over_the_lowest_state_in_the_perfect_crystal_eV": {"r²SCAN": 0.3, "PBEsol": 0.55, "RPBE": 0.16}, "easiest_direction_less_the_perfect_crystal_eV": {"r²SCAN": 0.76, "PBEsol": 0.61, "RPBE": 0.96}, "agreement": "The methods agree on the sign. In r²SCAN, PBEsol and RPBE the migration barrier is higher along the interface. They span 0.35 eV, or 36% of the largest.", "with_the_segregation_energy_counted": {"about": "That difference plus the segregation energy is the change in the activation energy of the flux that this defect carries, while it's dilute and in equilibrium with the perfect crystal. A strongly bound one soon fills its sites, and then gains less. Another defect may carry more.", "easiest_direction_less_the_perfect_crystal_eV": {"r²SCAN": -1.21, "PBEsol": -0.99, "RPBE": -1.02}, "agreement": "The methods agree on the sign. In r²SCAN, PBEsol and RPBE that flux has a lower activation energy along the interface. They span 0.22 eV, or 18% of the largest."}, "log10_rates": {"about": "The common logarithm of (kT/h) exp(−E/kT), per second, with that migration barrier as E. The prefactor is assumed, and entropies and correlation are left out, so it may be off by a few powers of ten. It's for a defect that is already there.", "at_100_C": {"easiest direction": {"r²SCAN": -17.8, "PBEsol": -16.1, "RPBE": -16.0, "spread": 1.8}, "perfect crystal": {"r²SCAN": -7.6, "PBEsol": -7.9, "RPBE": -3.0, "spread": 4.9}}, "at_400_C": {"easiest direction": {"r²SCAN": -3.8, "PBEsol": -2.9, "RPBE": -2.9, "spread": 0.9}, "perfect crystal": {"r²SCAN": 1.8, "PBEsol": 1.6, "RPBE": 4.3, "spread": 2.7}}}}, "structures": {"of": "C as an interstitial, at the interface, relaxed in r²SCAN", "cell_A": [[11.2757, 0.0, 0.0], [-5.6379, 9.765, 0.0], [-1.1469, 0.1713, 22.6088]], "interface_at_z_A": 11.3, "symbols": "Si Si Si Si Si Si Si Si Si Co Co Co Co Co Co Co Co Co Si Si Si Si Si Si Si Si Si N N N N N N N N N N N N N Al Al Al Al Al Al Al Al Al Al Al Al Al Si Si Si Si Si Si Si Si Si Co Co Co Co Co Co Co Co Co Si Si Si Si Si Si Si Si Si Si Si Si Si Si Si Si Si Si Co Co Co Co Co Co Co Co Co Si Si Si Si Si Si Si Si Si Si Si Si Si Si Si Si Si Si Co Co Co Co Co Co Co Co Co Si Si Si Si Si Si Si Si Si N N N N N N N N N N N N N Al Al Al Al Al Al Al Al Al Al Al Al Al N N N N N N N N N N N N N Al Al Al Al Al Al Al Al Al Al Al Al Al N N N N N N N N N N N N N Al Al Al Al Al Al Al Al Al Al Al Al Al C", "lowest_form_A": [[-1.66, 1.29, 22.55], [-3.59, 4.56, 22.59], [-5.46, 7.83, 22.55], [2.06, 1.28, 22.57], [0.18, 4.5, 22.49], [-1.71, 7.85, 22.47], [5.85, 1.31, 22.58], [3.94, 4.51, 22.59], [2.11, 7.81, 22.47], [3.28, 9.76, 0.37], [6.97, 3.29, 0.58], [5.11, 6.55, 0.4], [1.34, 0.04, 0.41], [-0.55, 3.27, 0.43], [-2.42, 6.64, 0.38], [5.09, 0.06, 0.42], [3.14, 3.25, 0.44], [0.19, 6.72, 22.59], [8.86, 2.17, 1.31], [6.99, 5.48, 1.27], [5.12, 8.71, 1.32], [1.3, 2.18, 1.35], [-0.53, 5.49, 1.17], [-2.42, 8.76, 1.32], [5.07, 2.21, 1.34], [3.2, 5.46, 1.18], [1.36, 8.71, 1.2], [-2.8, 5.92, 19.61], [-0.65, 3.71, 19.62], [0.18, 6.71, 19.48], [1.49, 1.47, 19.69], [2.35, 4.53, 19.62], [3.19, 7.51, 19.62], [-2.01, 8.93, 19.64], [4.49, 2.23, 19.63], [5.42, 5.24, 19.62], [-5.02, 8.21, 19.68], [0.99, 9.7, 19.61], [7.56, 2.94, 19.61], [9.72, 0.72, 19.68], [-3.3, 7.63, 20.3], [-1.04, 5.48, 20.21], [-0.27, 8.39, 20.2], [1.12, 3.25, 20.29], [1.86, 6.28, 20.2], [2.72, 9.28, 20.29], [3.26, 0.92, 20.27], [4.09, 4.0, 20.19], [4.89, 6.96, 20.27], [0.18, 0.21, 20.4], [6.23, 1.71, 20.18], [7.14, 4.7, 20.18], [-1.97, 2.52, 20.27], [1.34, 0.05, 2.78], [-0.53, 3.26, 2.77], [-2.43, 6.57, 2.75], [5.08, 0.05, 2.77], [3.2, 3.26, 2.79], [1.35, 6.56, 2.7], [8.89, 0.02, 2.74], [6.96, 3.27, 2.84], [5.09, 6.55, 2.75], [5.13, 8.72, 3.57], [8.87, 2.16, 3.56], [6.95, 5.48, 3.53], [-2.44, 8.74, 3.58], [1.34, 2.19, 3.64], [-0.51, 5.47, 3.41], [1.34, 8.73, 3.44], [5.07, 2.18, 3.64], [3.18, 5.46, 3.45], [-0.53, 1.1, 4.41], [-2.4, 4.38, 4.14], [-4.3, 7.64, 4.37], [3.19, 1.1, 4.48], [1.34, 4.36, 4.32], [-0.54, 7.64, 4.21], [6.98, 1.11, 4.35], [5.07, 4.38, 4.3], [3.22, 7.64, 4.24], [-2.45, 8.74, 5.86], [1.35, 2.16, 5.94], [-0.53, 5.44, 5.68], [1.35, 8.78, 5.72], [5.04, 2.15, 5.92], [3.19, 5.44, 5.74], [5.15, 8.74, 5.86], [8.88, 2.1, 5.82], [6.92, 5.47, 5.78], [-4.28, 7.61, 6.78], [-0.54, 1.08, 6.81], [-2.43, 4.35, 6.37], [-0.51, 7.63, 6.47], [3.15, 1.04, 6.96], [1.32, 4.42, 6.75], [3.21, 7.66, 6.51], [7.03, 1.08, 6.8], [5.02, 4.4, 6.64], [-4.37, 9.71, 7.75], [-0.6, 3.31, 7.14], [-2.37, 6.47, 7.04], [-0.52, 9.74, 7.3], [3.15, 3.26, 7.4], [1.33, 6.61, 7.0], [3.26, 9.71, 7.48], [6.99, 3.31, 7.08], [5.05, 6.55, 7.16], [-0.9, 7.52, 8.71], [2.76, 0.68, 10.57], [1.17, 5.03, 9.0], [3.18, 7.4, 8.67], [7.0, 0.52, 9.03], [5.24, 3.7, 8.8], [-4.77, 7.44, 9.02], [-0.5, 1.13, 9.1], [-2.44, 4.23, 8.66], [-2.79, 6.36, 9.23], [-5.03, 9.38, 10.27], [-0.42, 3.44, 9.36], [2.39, 6.28, 10.35], [-1.02, 9.66, 9.47], [3.55, 2.36, 9.45], [4.85, 5.85, 9.3], [2.87, 9.03, 10.21], [7.2, 2.78, 9.23], [-3.02, 8.12, 10.49], [1.45, 2.82, 10.35], [-1.04, 5.45, 10.35], [0.56, 8.38, 10.5], [5.56, 1.79, 10.38], [3.61, 4.35, 10.47], [4.72, 7.59, 10.63], [9.07, 2.3, 10.3], [6.92, 4.93, 10.18], [-3.16, 7.76, 12.26], [-1.11, 5.42, 12.16], [-0.09, 8.46, 12.21], [1.12, 3.13, 12.16], [1.96, 6.22, 12.37], [2.78, 9.27, 12.27], [3.15, 0.91, 12.35], [4.02, 4.04, 12.23], [4.95, 7.09, 12.33], [0.21, 0.2, 12.28], [6.08, 1.74, 12.15], [7.04, 4.79, 12.05], [9.22, 2.42, 12.1], [-2.85, 5.96, 12.7], [-0.67, 3.64, 12.65], [0.23, 6.68, 12.78], [1.44, 1.41, 12.9], [2.3, 4.5, 12.85], [3.16, 7.54, 12.86], [-1.85, 8.98, 12.84], [4.39, 2.26, 12.81], [5.34, 5.3, 12.76], [-4.95, 8.28, 12.83], [1.1, 9.8, 12.81], [7.46, 2.99, 12.63], [9.75, 0.67, 12.74], [-2.86, 5.95, 14.61], [-0.68, 3.69, 14.58], [0.16, 6.72, 14.67], [1.47, 1.46, 14.76], [2.33, 4.45, 14.72], [3.22, 7.51, 14.74], [-1.95, 8.97, 14.71], [4.49, 2.24, 14.69], [5.38, 5.23, 14.66], [-4.98, 8.23, 14.72], [1.04, 9.77, 14.69], [7.53, 2.98, 14.57], [9.73, 0.73, 14.66], [-3.26, 7.71, 15.26], [-1.13, 5.44, 15.2], [-0.23, 8.48, 15.26], [1.03, 3.21, 15.29], [1.92, 6.23, 15.24], [2.79, 9.27, 15.27], [3.21, 0.96, 15.3], [4.07, 3.99, 15.28], [4.96, 7.0, 15.27], [0.17, 0.21, 15.3], [6.23, 1.75, 15.25], [7.11, 4.72, 15.22], [-2.0, 2.47, 15.21], [-3.28, 7.7, 17.16], [-1.12, 5.44, 17.09], [-0.26, 8.48, 17.13], [1.05, 3.21, 17.18], [1.92, 6.23, 17.12], [2.78, 9.26, 17.16], [3.21, 0.95, 17.18], [4.08, 3.98, 17.17], [4.96, 6.98, 17.17], [0.18, 0.21, 17.19], [6.24, 1.73, 17.15], [7.12, 4.71, 17.13], [-1.99, 2.47, 17.12], [-2.83, 5.95, 17.72], [-0.68, 3.71, 17.73], [0.18, 6.71, 17.63], [1.47, 1.46, 17.78], [2.34, 4.5, 17.73], [3.21, 7.5, 17.72], [-1.99, 8.96, 17.74], [4.5, 2.22, 17.74], [5.4, 5.24, 17.73], [-5.02, 8.22, 17.77], [1.03, 9.72, 17.72], [7.56, 2.96, 17.72], [9.72, 0.72, 17.77], [0.36, 6.6, 9.89]], "top_of_the_easiest_route_A": [[-1.66, 1.29, 22.55], [-3.59, 4.56, 22.59], [-5.46, 7.83, 22.55], [2.06, 1.28, 22.57], [0.18, 4.5, 22.49], [-1.71, 7.85, 22.47], [5.85, 1.31, 22.58], [3.94, 4.51, 22.59], [2.11, 7.81, 22.47], [3.28, 9.76, 0.37], [6.97, 3.29, 0.58], [5.11, 6.55, 0.4], [1.34, 0.04, 0.41], [-0.55, 3.27, 0.43], [-2.42, 6.64, 0.38], [5.09, 0.06, 0.42], [3.14, 3.25, 0.44], [0.19, 6.72, 22.59], [8.86, 2.17, 1.31], [6.99, 5.48, 1.27], [5.12, 8.71, 1.32], [1.3, 2.18, 1.35], [-0.53, 5.49, 1.17], [-2.42, 8.76, 1.32], [5.07, 2.21, 1.34], [3.2, 5.46, 1.18], [1.36, 8.71, 1.2], [-2.8, 5.92, 19.61], [-0.65, 3.71, 19.62], [0.18, 6.71, 19.48], [1.49, 1.47, 19.69], [2.35, 4.53, 19.62], [3.19, 7.51, 19.62], [-2.01, 8.93, 19.64], [4.49, 2.23, 19.63], [5.42, 5.24, 19.62], [-5.02, 8.21, 19.68], [0.99, 9.7, 19.61], [7.56, 2.94, 19.61], [9.72, 0.72, 19.68], [-3.3, 7.63, 20.3], [-1.04, 5.48, 20.21], [-0.27, 8.39, 20.2], [1.12, 3.25, 20.29], [1.86, 6.28, 20.2], [2.72, 9.28, 20.29], [3.26, 0.92, 20.27], [4.09, 4.0, 20.19], [4.89, 6.96, 20.27], [0.18, 0.21, 20.4], [6.23, 1.71, 20.18], [7.14, 4.7, 20.18], [-1.97, 2.52, 20.27], [1.33, 0.03, 2.79], [-0.54, 3.26, 2.77], [-2.43, 6.57, 2.74], [5.08, 0.05, 2.78], [3.2, 3.27, 2.79], [1.34, 6.56, 2.71], [8.86, 0.03, 2.74], [6.96, 3.28, 2.84], [5.09, 6.55, 2.75], [5.08, 8.72, 3.56], [8.86, 2.17, 3.55], [6.96, 5.48, 3.52], [-2.43, 8.73, 3.57], [1.33, 2.17, 3.62], [-0.52, 5.47, 3.43], [1.33, 8.71, 3.46], [5.06, 2.19, 3.62], [3.19, 5.47, 3.46], [-0.55, 1.1, 4.39], [-2.41, 4.38, 4.18], [-4.32, 7.64, 4.31], [3.19, 1.1, 4.45], [1.33, 4.36, 4.3], [-0.55, 7.63, 4.27], [6.97, 1.1, 4.33], [5.07, 4.39, 4.3], [3.2, 7.63, 4.29], [-2.44, 8.72, 5.85], [1.34, 2.13, 5.9], [-0.52, 5.46, 5.71], [1.32, 8.72, 5.76], [5.05, 2.19, 5.88], [3.17, 5.46, 5.75], [5.06, 8.75, 5.84], [8.86, 2.16, 5.8], [6.93, 5.51, 5.77], [-4.34, 7.7, 6.63], [-0.57, 1.1, 6.81], [-2.44, 4.4, 6.43], [-0.52, 7.59, 6.57], [3.17, 1.05, 6.87], [1.35, 4.37, 6.64], [3.15, 7.62, 6.59], [6.99, 1.13, 6.69], [5.04, 4.44, 6.65], [-4.33, 9.74, 7.67], [-0.59, 3.34, 7.12], [-2.47, 6.52, 7.13], [-0.55, 9.75, 7.26], [3.2, 3.25, 7.3], [1.3, 6.5, 7.34], [3.18, 9.73, 7.36], [6.99, 3.34, 7.1], [5.04, 6.61, 7.15], [-0.81, 7.43, 8.77], [2.94, 0.71, 10.59], [1.53, 4.3, 8.9], [3.05, 7.33, 8.9], [6.85, 0.55, 8.88], [5.24, 3.74, 8.82], [-4.52, 7.38, 8.88], [-0.54, 1.03, 9.05], [-2.4, 4.17, 8.74], [-2.59, 6.29, 9.36], [-4.83, 9.48, 10.26], [-0.43, 3.29, 9.33], [1.62, 6.13, 10.24], [-0.94, 9.6, 9.48], [3.48, 2.49, 9.43], [4.98, 5.93, 9.27], [3.86, 9.56, 10.48], [7.2, 2.75, 9.25], [-2.95, 8.14, 10.49], [1.28, 2.4, 10.4], [-0.73, 5.36, 10.3], [0.57, 8.28, 10.51], [5.54, 1.8, 10.38], [3.58, 4.5, 10.41], [5.03, 7.65, 10.58], [9.09, 2.21, 10.37], [7.0, 4.93, 10.19], [-3.13, 7.77, 12.27], [-1.02, 5.42, 12.13], [-0.09, 8.45, 12.23], [1.11, 3.06, 12.16], [1.94, 6.21, 12.27], [2.81, 9.28, 12.24], [3.2, 0.92, 12.38], [4.0, 4.1, 12.18], [5.0, 7.09, 12.29], [0.2, 0.19, 12.31], [6.08, 1.76, 12.15], [7.07, 4.8, 12.06], [9.22, 2.47, 12.18], [-2.79, 5.96, 12.65], [-0.65, 3.64, 12.68], [0.25, 6.68, 12.8], [1.46, 1.38, 12.92], [2.28, 4.47, 12.8], [3.19, 7.53, 12.78], [-1.83, 8.98, 12.86], [4.4, 2.31, 12.81], [5.36, 5.3, 12.73], [-4.92, 8.28, 12.86], [1.11, 9.81, 12.78], [7.46, 3.01, 12.65], [9.74, 0.72, 12.82], [-2.84, 5.95, 14.58], [-0.67, 3.69, 14.6], [0.18, 6.72, 14.68], [1.49, 1.45, 14.78], [2.33, 4.45, 14.68], [3.23, 7.49, 14.68], [-1.93, 8.98, 14.72], [4.49, 2.26, 14.69], [5.38, 5.24, 14.64], [-4.97, 8.23, 14.73], [1.06, 9.77, 14.67], [7.53, 2.98, 14.58], [9.74, 0.73, 14.7], [-3.24, 7.7, 15.26], [-1.12, 5.44, 15.2], [-0.21, 8.48, 15.27], [1.04, 3.21, 15.29], [1.94, 6.23, 15.24], [2.8, 9.25, 15.25], [3.23, 0.96, 15.3], [4.08, 4.0, 15.27], [4.97, 6.99, 15.26], [0.19, 0.2, 15.32], [6.24, 1.75, 15.25], [7.12, 4.73, 15.21], [-2.0, 2.48, 15.23], [-3.28, 7.7, 17.16], [-1.12, 5.44, 17.09], [-0.25, 8.48, 17.14], [1.06, 3.22, 17.18], [1.94, 6.23, 17.12], [2.78, 9.25, 17.15], [3.22, 0.96, 17.19], [4.09, 3.99, 17.16], [4.96, 6.99, 17.16], [0.18, 0.21, 17.21], [6.24, 1.73, 17.14], [7.13, 4.72, 17.12], [-1.98, 2.47, 17.13], [-2.83, 5.95, 17.72], [-0.68, 3.71, 17.73], [0.18, 6.71, 17.63], [1.48, 1.46, 17.79], [2.35, 4.5, 17.73], [3.22, 7.5, 17.72], [-1.98, 8.96, 17.74], [4.51, 2.23, 17.74], [5.4, 5.24, 17.73], [-5.01, 8.22, 17.78], [1.04, 9.72, 17.73], [7.56, 2.96, 17.72], [9.72, 0.72, 17.77], [-3.12, -0.7, 9.33]]}, "notes_on_the_results": {"doubts": ["For C as an interstitial, at the interface: its lowest form also has Co and Si of the clean cell over 0.7 Å from any site, as when the guest pushes an atom aside or takes its place, or the other material flexes.", "For C as an interstitial, at the interface: the final single point at its highest point along [-101] is magnetic, which lowers it by 0.05 eV in r²SCAN, and it wasn't relaxed in that state.", "For C as an interstitial, in the perfect crystal: its lowest form has an atom on another element's site, and might come apart. Such forms weren't sought systematically, so other cells may have one that was missed. In r²SCAN, at the relaxations' settings, it lies 0.82 eV under the lowest relaxed form with none, from which its barriers would be that much lower. Its routes don't pass that form, so its barriers assume equilibrium between the forms, and leaving it may take more.", "For C as an interstitial, in the perfect crystal: its lowest form also has Co of the clean cell over 0.7 Å from any site, as when the guest pushes an atom aside or takes its place."]}, "run_times": ["search for forms and paths on the learned potential PET-MAD, 2 runs (97 to 213 atoms): 3 to 17,151 s each on 16 vCPUs (AMD EPYC).", "r²SCAN relaxations of forms, paths and saddles in the DFT code, 17 runs (213 atoms): 33 to 368 s each on one H100.", "force constants on the learned potential PET-MAD, from which DFT's optimiser starts, 14 runs (213 atoms): 64 to 636 s each on 8 vCPUs (AMD EPYC, Intel Xeon).", "search for forms and paths on the learned potential PET-MAD, 19 runs (97 to 213 atoms): 2 to 3,130 s each on 8 vCPUs (AMD EPYC, Intel Xeon).", "r²SCAN single point, with a search for lower electronic states, in the DFT code, 19 runs (213 atoms): 60 to 107 s each on one H100.", "PBEsol stresses of the perfect crystal, for its lattice, in the DFT code (3 atoms): 6 s on 16 vCPUs (AMD EPYC).", "PBEsol single point, with a search for lower electronic states, in the DFT code, 4 runs (213 atoms): 24 to 35 s each on one H100.", "RPBE stresses of the perfect crystal, for its lattice, in the DFT code (3 atoms): 6 s on 16 vCPUs (AMD EPYC).", "RPBE single point, with a search for lower electronic states, in the DFT code, 4 runs (213 atoms): 28 to 39 s each on one H100.", "r²SCAN single point, with a search for lower electronic states, in the DFT code (212 atoms): 70 s on one H200.", "PBEsol single point, with a search for lower electronic states, in the DFT code (212 atoms): 24 s on one H200.", "RPBE single point, with a search for lower electronic states, in the DFT code (212 atoms): 23 s on one H200.", "r²SCAN relaxations of forms, paths and saddles in the DFT code, 9 runs (97 atoms): 92 to 2,736 s each on 8 vCPUs (AMD EPYC, AMD EPYC 9755, Intel Xeon).", "r²SCAN single point, with a search for lower electronic states, in the DFT code, 5 runs (96 to 97 atoms): 316 to 971 s each on 8 vCPUs (AMD EPYC, AMD EPYC 9755, Intel Xeon).", "PBEsol single point, with a search for lower electronic states, in the DFT code, 3 runs (96 to 97 atoms): 161 to 219 s each on 8 vCPUs (AMD EPYC, Intel Xeon).", "RPBE single point, with a search for lower electronic states, in the DFT code, 3 runs (96 to 97 atoms): 174 to 276 s each on 8 vCPUs (AMD EPYC, AMD EPYC 9755)."]}